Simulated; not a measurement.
{"formula": "C12H9Cl5FeN3P3", "space_group": "P2_1/m", "property": "band gap", "method": {"name": "HSE06, without phonons or spin–orbit coupling, but for the values that name the coupling", "program": "dft", "known_error": ""}, "notes": ["If this gap lies between the filled and the empty d levels of Fe, HSE06 may overstate it, since in pyrite it sets such levels over 1 eV farther apart than GW does (Zhang and Jiang, 2021, Front. Chem. 9, 747972).", "Coordinates of k are in the reciprocal axes of the conventional cell."], "values": {"band_gap_eV": 3.69, "gap_type": "direct", "valence_top_at": "zone-boundary point k = (0, 0, 0.5)", "conduction_bottom_at": "zone-boundary point k = (0, 0, 0.5)", "least_direct_gap_eV": 3.69, "band_gap_with_spin_orbit_eV": 3.67}, "structure": {"cell": {"a": 8.073, "b": 8.975, "c": 13.247, "beta": 106.02}, "sites": [["Fe", "2e", 0.1476, 0.25, 0.4278], ["C", "2e", 0.3137, 0.25, 0.5762], ["C", "2e", 0.8125, 0.25, 0.6101], ["C", "2e", 0.855, 0.25, 0.5286], ["C", "2e", 0.9003, 0.25, 0.4343], ["C", "4f", 0.0112, 0.6706, 0.709], ["C", "4f", 0.0627, 0.6199, 0.6205], ["C", "4f", 0.3395, 0.1215, 0.5191], ["C", "4f", 0.3819, 0.1706, 0.4268], ["P", "2e", 0.8132, 0.25, 0.7388], ["P", "4f", 0.3764, 0.5967, 0.15], ["N", "2e", 0.5563, 0.25, 0.8833], ["N", "4f", 0.2638, 0.5987, 0.2305], ["H", "2e", 0.2746, 0.25, 0.648], ["H", "4f", 0.0295, 0.1, 0.2363], ["H", "4f", 0.0736, 0.5056, 0.5977], ["H", "4f", 0.3266, 0.0069, 0.5402], ["H", "4f", 0.4008, 0.0993, 0.3655], ["Cl", "2e", 0.0733, 0.25, 0.8138], ["Cl", "4f", 0.2491, 0.0149, 0.02], ["Cl", "4f", 0.4202, 0.5365, 0.792]], "relaxed_in": "r²SCAN+rVV10", "starting_structure": "a measured one from the Crystallography Open Database"}, "ground_state": {"method": "r²SCAN+rVV10", "program": "dft", "energy_above_hull_meV_per_atom": 311, "band_gap_eV": 2.37, "magnetic_order": "none"}, "notes_on_the_results": {"notes": ["The gap with spin–orbit coupling is HSE06's, less the 0.02 eV that the coupling takes from the gap in r²SCAN on this structure."]}, "run_times": {"this_property": ["HSE06 single point with band energies (66 atoms, 6 k-points, bands at 6 k-points): 66 s on 32 vCPUs (Intel Xeon).", "r²SCAN single point, 2 runs (66 atoms): 8 s (12 k-points) and 21 s (54 k-points) on 16 vCPUs (AMD EPYC).", "r²SCAN single point with band energies, 2 runs (66 atoms, 12 k-points): 7 s (bands at 10 k-points) and 25 s (bands at 50 k-points) on 16 vCPUs (AMD EPYC).", "r²SCAN+SOC single point with band energies (66 atoms, 12 k-points, with a search for the band edges over many further k-points): 50 s on 16 vCPUs (Intel Xeon).", "Together these used 65 vCPU-minutes.", "Of these, the runs added for a study of the band edges with spin–orbit coupling (methods run: r²SCAN, r²SCAN+SOC) used 30 vCPU-minutes.", "A calculation may also rest on runs that weren't added for it."]}}